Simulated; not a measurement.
{"formula": "LaB4", "space_group": "P4/mbm", "property": "relaxed structure and ground state", "method": {"name": "BLYP", "program": "dft", "in_general": "The crystal is relaxed with density functional theory in a plane-wave PAW code, using BLYP, a GGA functional, with spin. DFT starts from a learned potential's guess (PET-MAD or PET-OMat) where that lies near the starting structure, and from the starting structure too where the guess goes far. A few collinear magnetic orders are tried wherever a moment survives, and the relaxation keeps the starting symmetry unless such an order lowers it. All this is at 0 K, for perfectly ordered crystals, without zero-point energy, spin–orbit coupling, a Hubbard U or long-range dispersion forces."}, "values": {"volume_Å3_per_atom": 11.52, "density_g_per_cm3": 5.25, "formation_energy_eV_per_atom": -0.526, "band_gap_eV": 0.0, "magnetic_order": "none"}, "structure": {"cell": {"a": 7.377, "c": 4.233}, "sites": [["La", "4g", 0.1824, 0.6824, 0], ["B", "4e", 0, 0, 0.2064], ["B", "4h", 0.4106, 0.9106, 0.5], ["B", "8j", 0.0387, 0.1727, 0.5]], "relaxed_in": "BLYP", "starting_structure": "a measured one from the Crystallography Open Database", "before_relaxation": {"space_group": "P4/mbm", "cell": {"a": 7.324, "c": 4.181}, "sites": [["La", "4g", 0.1834, 0.6834, 0], ["B", "4e", 0, 0, 0.2088], ["B", "4h", 0.4116, 0.9116, 0.5], ["B", "8j", 0.0394, 0.1743, 0.5]]}}, "measured": ["Measured at an unlisted temperature: a = 7.324 Å and c = 4.181 Å (Kato et al., Acta Crystallographica B, 1974; COD 2105437). The relaxed volume is 2.7% larger. In the measured cell, the relaxed fractional coordinates put every atom within 0.02 Å of its measured place."], "notes_on_the_results": {"notes": ["Relaxed LaB₄: space group P4/mbm, 20 atoms in the primitive cell, 11.52 Å³ per atom, 5.25 g/cm³", "Neighbours: La has 18 B at 2.84 to 3.19 Å and 5 La (1 at 3.81 and 4 at 3.82 Å). B1 has 5 B (1 at 1.75 and 4 at 1.80 Å) and 4 La at 2.84 Å. B2 has 3 B (2 at 1.79 and 1 at 1.86 Å) and 6 La (4 at 3.00 and 2 at 3.19 Å). B3 has 5 B (1 at 1.79, 2 at 1.80 and 2 at 1.85 Å) and 4 La (2 at 2.88 and 2 at 2.95 Å).", "Formation energy: −0.526 eV per atom, from double hcp La (space group P6_3/mmc) and α-rhombohedral B (space group R-3m).", "Magnetism: no moments survive from a start with parallel spins.", "Band gap (BLYP): none, as the valence and conduction bands overlap, by at least 0.58 eV. The density of states at the Fermi level, averaged over about 0.1 eV, is 0.12 per eV per atom."]}, "run_times": {"this_calculation": ["BLYP single point, 4 runs (20 atoms): from 6 s (160 k-points, light settings) to 15 s (54 k-points, spin-polarised) on 4 vCPUs, summing to 39 s.", "BLYP relaxation (20 atoms, 160 k-points, 6 steps): 10 s on 16 vCPUs (Intel Xeon).", "BLYP single point with band energies, 2 runs (20 atoms, 192 k-points): 9 s (bands at 311 k-points) and 12 s (bands at 118 k-points) on 16 vCPUs.", "BLYP single point with band energies, 2 runs (20 atoms, 192 k-points, bands at 16 k-points): 10 s each on 4 vCPUs (AMD EPYC).", "Together these used 12 vCPU-minutes."]}}